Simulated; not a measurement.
{"formula": "SrLa7Cu3ZnO16", "space_group": "P1", "property": "orbital make-up of the electronic states", "method": {"name": "r²SCAN, with Löwdin's projections of the states", "program": "our DFT code", "known_error": "In our tests on 61 crystals, our DFT code and VASP agreed within 0.05 eV on a centre and 1 point on a share nine times in ten, but another choice of orbitals often changes a share by 10 to 60% of itself, and typically moves a centre by 0.1 eV, or by 0.3 for an early metal's d and 0.7 for a metal's p."}, "notes": ["Our DFT code projects the states on free atoms' orbitals, made orthogonal by Löwdin's method, and our own script averages over energy, so counts and shares are approximate.", "A shell's centre is the mean energy of the middle 80% of its filled states, over all its element's atoms, and its marks are the means around their 10% and 90% points. Its count includes its share of the bonds, so a formally empty shell has one too.", "What a shell has below the lowest energy that is counted, as in the 2s bands of N, O and F, is left out, so its count can be short.", "In our tests against measurement (in arXiv:1505.05245 and arXiv:2007.11150), r²SCAN put the d states of Zn and Cd 1.6 to 3.2 eV too high.", "Energies are from the valence-band top, and states are counted down to −12 eV, or −17 for Zn 3d. A shell may have gaps between its marks, so its centre is a mean and needn't be a level. Weight in a distant band can pull a mark far out, and the centre too.", "The shares of the highest filled and the lowest empty state are means over any states that are degenerate with them. Those within 0.3 eV can differ, since a flatter band nearby can outweigh that state.", "The rest of the states lies in shells that aren't named, such as most elements' outer s, or in no orbital, as between the atoms. Most metals' empty p shells aren't projected on, so their neighbours' counts and shares take in part of that weight.", "The empty d shell of Sr is projected on for the shares, and not for the counts.", "The d shells of Sr and La are wide enough to take in part of the neighbours' states, so their weight in the filled states can be too high.", "The f shell of La is empty in the free atom, so its count is mixed in from other states, and its weight in the filled states depends much on the projection.", "The remaining notes are on the crystal's structure and ground state.", "r²SCAN can choose the wrong magnetic order, or give one to a crystal that really has none."], "caution": "The crystal's structure or ground state is in some doubt; see the notes after the results.", "values": {"filled_shells": {"La 5d": {"electrons_per_atom": 1.2, "centre_eV": -3.16, "lower_mark_eV": -5.1, "upper_mark_eV": -1.8}, "La 4f": {"electrons_per_atom": 0.2, "centre_eV": -2.31, "lower_mark_eV": -4.2, "upper_mark_eV": -1.2}, "Cu 3d": {"electrons_per_atom": 9.2, "centre_eV": -2.66, "lower_mark_eV": -5.2, "upper_mark_eV": -0.8}, "Zn 3d": {"electrons_per_atom": 9.9, "centre_eV": -5.71, "lower_mark_eV": -6.8, "upper_mark_eV": -3.0}, "O 2p": {"electrons_per_atom": 4.9, "centre_eV": -2.84, "lower_mark_eV": -5.4, "upper_mark_eV": -1.3}}, "shares_within_0.3_eV_of_the_valence_band_top_percent": {"O 2p": 49, "Cu 3d": 41, "Zn 3d": 2, "La 5d": 1, "La 4f": 1, "the rest": 6}, "shares_within_0.3_eV_of_the_conduction_band_bottom_percent": {"Cu 3d": 47, "O 2p": 42, "La 5d": 1, "La 4f": 1, "Zn 3d": 1, "the rest": 8}, "shares_of_the_highest_filled_state_percent": {"O 2p": 50, "Cu 3d": 39, "Zn 3d": 2, "La 5d": 1, "La 4f": 1, "the rest": 7}, "shares_of_the_lowest_empty_state_percent": {"Cu 3d": 51, "O 2p": 38, "La 5d": 1, "La 4f": 1, "the rest": 9}}, "structure": {"cell": {"a": 5.413, "b": 7.099, "c": 10.347, "alpha": 72.48, "beta": 89.83, "gamma": 89.75}, "sites": [["Sr", "1a", 0.003, -0.0001, -0.0007], ["La", "1a", 0.0092, 0.9156, 0.6412], ["La", "1a", 0.0117, 0.4245, 0.1359], ["La", "1a", 0.4909, 0.6711, 0.8898], ["La", "1a", 0.4912, 0.1742, 0.3892], ["La", "1a", 0.5165, 0.2427, 0.7559], ["La", "1a", 0.5156, 0.759, 0.2427], ["La", "1a", 0.9968, 0.5013, 0.4985], ["Cu", "1a", 0.0029, 0.9666, 0.3163], ["Cu", "1a", 0.0043, 0.4571, 0.8223], ["Cu", "1a", 0.5052, 0.2099, 0.0688], ["Zn", "1a", 0.5036, 0.7016, 0.5657], ["O", "1a", 0.0448, 0.7229, 0.9078], ["O", "1a", 0.0493, 0.2392, 0.4115], ["O", "1a", 0.248, 0.8295, 0.4364], ["O", "1a", 0.2496, 0.5629, 0.6915], ["O", "1a", 0.2589, 0.084, 0.1948], ["O", "1a", 0.2601, 0.3286, 0.9409], ["O", "1a", 0.463, 0.4908, 0.1602], ["O", "1a", 0.4649, 0.9757, 0.6596], ["O", "1a", 0.5268, 0.9368, 0.9776], ["O", "1a", 0.5355, 0.4487, 0.4791], ["O", "1a", 0.7503, 0.1054, 0.201], ["O", "1a", 0.7501, 0.3485, 0.9479], ["O", "1a", 0.7567, 0.857, 0.4455], ["O", "1a", 0.7576, 0.5912, 0.7002], ["O", "1a", 0.9531, 0.186, 0.7189], ["O", "1a", 0.9548, 0.6776, 0.2339]], "relaxed_in": "r²SCAN", "starting_structure": "a calculated one from the Alexandria database"}, "ground_state": {"method": "r²SCAN", "program": "our DFT code", "energy_above_hull_meV_per_atom": 25, "magnetic_order": "antiferromagnetic"}, "notes_on_the_results": {"notes": ["The remaining notes are on the crystal's structure and ground state.", "Against the structure on which the magnetic orders were first compared, the lowest one's relaxation shifts atoms by up to 0.06 Å.", "Without a U, the gap in r²SCAN of a compound with moments on an open d shell can be several times too narrow."]}, "run_times": {"this_property": ["Our DFT code, r²SCAN single point with density of states, 2 runs (56 atoms, 54 k-points, 300-point k-mesh for the density of states, spin-polarised): 45 to 49 min each on 16 vCPUs (AMD EPYC).", "Of these, the runs added for the analysis of the shells (methods run: r²SCAN) used 13 vCPU-hours.", "Of these, the runs added for the analysis of the band edges (methods run: r²SCAN) used 12 vCPU-hours.", "A calculation may also rest on runs that weren't added for it."]}}